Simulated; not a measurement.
{"formula": "Ca3C3S", "space_group": "P1", "property": "elastic stiffness", "method": {"name": "r²SCAN, from the stresses under strains of about 1% with the atoms relaxed, at 0 K", "program": "dft", "known_error": "In our tests of r²SCAN on semiconductors and insulators without moments, the bulk modulus was typically 6% from the measured one (167 crystals), and the shear modulus 4%, mostly too high (57)."}, "notes": ["The constants are the independent ones, in Voigt's notation, with x along a and y in the plane of a and b.", "The first three moduli are a polycrystal's, as Hill's means of Reuss's and Voigt's bounds, and they give the sound speeds and the Debye temperature. The hydrostatic bulk modulus is a single crystal's, in the limit of zero pressure. The minimum conductivity is Cahill's estimate of what vibrations alone would carry in the same solid fully disordered, at high temperature, and isn't the crystal's.", "An elastically stable crystal can still have unstable vibrations.", "The remaining notes are on the crystal's structure and ground state.", "The gap in r²SCAN is typically 20 to 30% too narrow, by our tests."], "caution": "Some of these results are doubtful; see the notes after them.", "structure": {"cell": {"a": 3.878, "b": 5.405, "c": 6.576, "alpha": 69.4, "beta": 73.59, "gamma": 77.45}, "sites": [["Ca", "1a", 0, 0, 0], ["Ca", "1a", 0.2242, 0.3394, 0.3733], ["Ca", "1a", 0.4525, 0.6057, 0.6919], ["C", "1a", 0.0143, 0.8338, 0.4278], ["C", "1a", 0.6073, 0.1382, 0.6731], ["C", "1a", 0.8143, 0.9844, 0.5506], ["S", "1a", 0.8245, 0.5043, 0.0393]], "relaxed_in": "r²SCAN", "starting_structure": "a calculated one from the Open Quantum Materials Database"}, "values": {"bulk_modulus_GPa": 66.6, "shear_modulus_GPa": 31.6, "young_modulus_GPa": 81.9, "poisson_ratio": 0.29, "elastically_stable": true, "elastic_constants_GPa": {"C11": 126, "C12": 28.0, "C13": 40.0, "C22": 131, "C23": 58.5, "C33": 114, "C44": 61.7, "C55": 38.7, "C66": 22.3, "C14": 3.4, "C15": -4.3, "C16": 20.4, "C24": 6.4, "C25": -7.6, "C26": 8.9, "C34": -14.2, "C35": 6.8, "C36": -8.3, "C45": -3.1, "C46": -7.6, "C56": 5.0}, "density_g_per_cm3": 2.55, "hydrostatic_bulk_modulus_GPa": 63.7, "bulk_modulus_bounds_GPa": [63.7, 69.4], "shear_modulus_bounds_GPa": [22.4, 40.9], "universal_anisotropy_index": 4.2, "bulk_over_shear_modulus": 2.11, "young_moduli_along_x_y_z_GPa": [73.7, 77.2, 49.7], "linear_compressibilities_along_x_y_z_per_TPa": [7.81, 6.15, 1.73], "longitudinal_sound_speed_km_per_s": 6.53, "transverse_sound_speed_km_per_s": 3.52, "mean_sound_speed_km_per_s": 3.93, "debye_temperature_K": 451, "minimum_lattice_thermal_conductivity_W_per_m_K": 1.1}, "ground_state": {"method": "r²SCAN", "program": "dft", "energy_above_hull_meV_per_atom": 94, "magnetic_order": "none"}, "notes_on_the_results": {"notes": ["The crystal is so anisotropic that its polycrystal's shear modulus, and what follows from that, is only a rough guide.", "The remaining notes are on the crystal's structure and ground state.", "Another structure of this formula, one from OQMD in space group Cm, lies 15 meV per atom below the crystal."]}, "run_times": {"this_property": ["r²SCAN relaxation in a fixed cell for the elastic constants, 13 runs (7 atoms, 160 k-points): from 6 s (3 steps) to 20 s (6 steps) on 16 vCPUs, summing to 2.5 min."]}}